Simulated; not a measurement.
{"formula": "Ru3Al2B2", "space_group": "Cmmm", "property": "surface energy and work function", "of": {"face": "(1 1 0)", "termination": "Al, with B at 0.43 Å beneath it as cut"}, "method": {"name": "r²SCAN on a slab", "program": "dft", "known_error": "In our r²SCAN tests, work functions were 0.2 eV too low on average and up to 0.7 (37 faces of 16 crystals), and five elements' mean surface energies within 21% of measurement; compounds' are untested."}, "notes": ["The surface stress is rough: in our test on one face of a metal, it went from 0.8 to 1.9 N/m with the mesh and the thickness.", "The slab is bare and stoichiometric. A learned potential (PET-OMat) chose its cut and starting positions, from which r²SCAN relaxed it. A reconstruction may have been missed, and no other thickness was tried."], "values": {"surface_energy_J_per_m2": 2.71, "work_function_eV": 4.55, "tensile_surface_stress_averaged_over_directions_N_per_m": 1.8, "outer_atoms_move_out_from_slab_middle_A": {"Al": -0.12}}, "structure": {"cell": {"a": 3.022, "b": 17.645, "c": 2.921}, "sites": [["Ru", "2a", 0, 0, 0], ["Ru", "4i", 0, 0.1749, 0], ["Al", "4j", 0, 0.4211, 0.5], ["B", "4j", 0, 0.2779, 0.5]], "relaxed_in": "r²SCAN", "starting_structure": "a calculated one from the Materials Project", "slab": {"atoms": 28, "thickness_A": 11.9, "surface_cell": {"a": 2.92, "b": 8.95, "gamma": 90.0}}}, "ground_state": {"method": "r²SCAN", "program": "dft", "energy_above_hull_meV_per_atom": 81, "magnetic_order": "none"}, "notes_on_the_results": {"notes": ["The cut breaks 30.6 Ru–Al (2.52 to 2.70 Å), 15.3 Ru–B (2.26 Å), 15.3 Ru–Ru (3.02 to 3.05 Å), 3.8 Al–Al (2.78 Å) and 3.8 B–B (1.80 Å) bonds per nm², besides 7.7 Al–Al (3.02 Å) contacts, for the two new faces together."]}, "run_times": {"this_property": ["The learned potential PET-OMat, first guess at the structure, which DFT may not use (7 atoms): 7 s on 4 vCPUs (Intel Xeon).", "The learned potential PET-OMat, screening and relaxations of candidate slabs, 3 runs (at most 112 atoms): from 30 s (1 face) to 3.7 min (13 faces) on 16 vCPUs (AMD EPYC), summing to 4.8 min.", "r²SCAN relaxation in a fixed cell, 3 runs (cell with vacuum): from 13 s (14 atoms, 156 k-points, 6 steps) to 54 s (35 atoms, 45 k-points, 6 steps) on 16 vCPUs (AMD EPYC), summing to 95 s.", "r²SCAN single point, 6 runs: from 12 s (7 atoms, 2,736 k-points) to 46 s (35 atoms, 91 k-points, cell with vacuum) on 16 vCPUs (AMD EPYC), summing to 2.5 min.", "Together these used 2.4 vCPU-hours.", "These runs were for 3 cuts of its faces together."]}}